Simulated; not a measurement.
{"formula": "C", "space_group": "P6_3/mmc", "property": "the elastic constants, and the bulk, shear and Young's moduli, in a hybrid", "method": {"name": "small strains in a hybrid, starting from the crystal as relaxed in PBE0", "program": "dft", "run_in": "PBE0", "as_run": ["There are no elastic constants in PBE0. A strained cell's energy doesn't fit a stress that is linear in the strain, as happens near an instability. That was in r²SCAN at the hybrid's lattice, where the cells are first relaxed, so none was run in the hybrid."], "in_general": "The crystal is strained slightly along each independent direction, in the hybrid that relaxed it and its own magnetic order. Each cell's atoms are relaxed on a coarse k-mesh, and r²SCAN's change of stress on a fine one corrects for that, except in a magnetic or correlated insulator, or where a strain nearly closes r²SCAN's gap. The moduli are Hill's means at 0 K. The DFT code relaxes the crystal and each strained cell's atoms, and gives the stresses. Our own scripts combine them and fit the constants."}, "caution": "Some of these results are doubtful; see the notes after them.", "structure": {"cell": {"a": 2.449, "c": 8.318}, "sites": [["C", "2b", 0, 0, 0.25], ["C", "2c", "1/3", "2/3", 0.25]], "relaxed_in": "PBE0", "starting_structure": "a measured one from the Crystallography Open Database"}, "values": {"bulk_modulus_in_GPa": null, "shear_modulus_in_GPa": null, "Young's_modulus_in_GPa": null}, "notes_on_the_results": {"notes": ["There are no elastic constants in PBE0. A strained cell's energy doesn't fit a stress that is linear in the strain, as happens near an instability. That was in r²SCAN at the hybrid's lattice, where the cells are first relaxed, so none was run in the hybrid."], "on_the_method": {"caveats": ["Its layers, chains or molecules are all but unbound in this functional, so its volume probably depends on where the relaxation stopped."]}}, "run_times": {"this_calculation": ["r²SCAN relaxation in a fixed cell for the elastic constants, 5 runs (4 atoms, 8,100 k-points): from 3 s (1 step) to 45 s (13 steps) on 16 vCPUs, summing to 81 s."]}}